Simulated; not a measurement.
{"formula": "CaRuGe3", "space_group": "I4mm", "property": "electric field gradients and quadrupole couplings", "method": {"name": "r²SCAN", "program": "dft", "known_error": "In our tests on 74 crystals, 83 quadrupole couplings of various elements lay typically 10% from the measured ones, and within 25% four times in five, though small ones can be far off."}, "notes": ["The gradients are for atoms at rest. Vzz is the tensor's principal value of largest size. A coupling is the size of eQVzz/h, for the isotope's tabulated quadrupole moment Q (Stone, IAEA, INDC(NDS)-0833, 2021). A site's number counts its element's sites in the structure's order."], "caution": "Some of these results are doubtful; see the notes after them.", "structure": {"cell": {"a": 4.388, "c": 10.086}, "sites": [["Ca", "2a", 0, 0, 0], ["Ru", "2a", 0, 0, 0.3477], ["Ge", "2a", 0, 0, 0.5807], ["Ge", "4b", 0, 0.5, 0.2434]], "relaxed_in": "r²SCAN", "starting_structure": "a calculated one from the Alexandria database"}, "values": {"sites": {"Ca": {"Vzz_1e21_V_per_m2": 0.63, "asymmetry": 0.0, "Vzz_axis": "along c (towards a neighbouring Ru)", "isotope": "43Ca", "quadrupole_coupling_size_MHz": 0.624, "highest_NQR_line_MHz": 0.134}, "Ru": {"Vzz_1e21_V_per_m2": 2.49, "asymmetry": 0.0, "isotope": "101Ru", "quadrupole_coupling_size_MHz": 27.7, "highest_NQR_line_MHz": 8.32}, "Ge1": {"Vzz_1e21_V_per_m2": -10.6, "asymmetry": 0.0, "isotope": "73Ge", "quadrupole_coupling_size_MHz": 50.2, "highest_NQR_line_MHz": 8.37}, "Ge2": {"Vzz_1e21_V_per_m2": 18.2, "asymmetry": 0.28, "isotope": "73Ge", "quadrupole_coupling_size_MHz": 86.4, "highest_NQR_line_MHz": 14.3}}}, "ground_state": {"method": "r²SCAN", "program": "dft", "energy_above_hull_meV_per_atom": 87, "magnetic_order": "none"}, "notes_on_the_results": {"notes": ["At Ru, Ge1 and Ge2, a coarser mesh of k-points may change the gradient by up to a quarter, or by 0.04 × 10²¹ V/m² where it is small."]}, "run_times": {"this_property": ["r²SCAN single point with electric field gradients, 2 runs (5 atoms): 28 s (2,025 k-points) and 57 s (4,096 k-points) on 4 vCPUs (AMD EPYC)."]}}